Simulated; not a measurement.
{"formula": "KYSe2", "space_group": "R-3m", "property": "refractive index and optical absorption", "method": {"name": "r²SCAN+rVV10 by independent particles, moved to HSE06's gap, without excitons, local fields, phonons or spin–orbit coupling", "program": "dft", "known_error": "In our tests on 54 crystals with direct gaps over 1.2 eV, it missed the refractive index measured below the gap by 3% on average, while Abbe numbers were about a quarter too high, and absorption near the edge was often only half the measured."}, "notes": ["The onsets share the error of HSE06's gap. In our tests on 150 semiconductors to which it gave 1 to 4 eV, HSE06 missed the measured gap by 0.3 eV on average, and was up to about 1 eV too narrow in ionic ones.", "Coordinates of k are in the reciprocal axes of the conventional cell.", "The remaining notes are on the crystal's structure and ground state.", "The gap in r²SCAN+rVV10 is typically 20 to 30% too narrow, by our tests."], "caution": "Some of these results are doubtful; see the notes after them.", "structure": {"cell": {"a": 4.178, "c": 22.655}, "sites": [["K", "3a", 0, 0, 0], ["Y", "3b", 0, 0, 0.5], ["Se", "6c", 0, 0, 0.236]], "relaxed_in": "r²SCAN+rVV10", "starting_structure": "a calculated one, made by putting other elements into a structure from the Materials Project or the Crystallography Open Database and relaxing it with the learned potential PET-OMat"}, "values": {"refractive_index_at_long_wavelengths": 2.25, "electronic_permittivity": 5.07, "refractive_index_at_589_nm": 2.38, "refractive_index_at_589_nm_by_polarisation": {"across c": 2.43, "along c": 2.28}, "birefringence_at_long_wavelengths": 0.111, "birefringence_at_589_nm": 0.151, "abbe_number": 12, "onset_of_direct_absorption_at_1_per_μm_eV": 3.67, "onset_above_band_gap_eV": 0.9, "onset_of_direct_absorption_at_10_per_μm_eV": 3.73, "direct_absorption_at_589_nm_per_μm": 0, "efficiency_of_an_ideal_solar_cell_0.5_μm_thick_by_direct_absorption_percent": 0.5}, "ground_state": {"method": "r²SCAN+rVV10", "program": "dft", "energy_above_hull_meV_per_atom": 0, "magnetic_order": "none"}, "notes_on_the_results": {"notes": ["Every transition is moved up by 0.57 eV, which makes the least direct gap 3.67 eV, as in HSE06. The band gap in HSE06 is 2.77 eV, and without phonons nothing is absorbed between the two.", "The transition across r²SCAN+rVV10's least direct gap, at the zone-boundary point k = (0, 0.5, 1), is allowed: its Kane energy 2|p|²/m is 2.32 eV, as a mean over polarisations (3.5 across c and 0.00 along c). Another strong transition lies only 0.09 eV higher, and isn't counted.", "The polarisations' onsets lie close together: their spread, from where one reaches 1 per μm to where all do, is 0.03 eV.", "Up to 11 eV, the mean ε₂, smoothed by 0.1 eV, has peaks of 9.2 at 4.2 eV, 7.9 at 6.5 eV and 8.2 at 7.5 eV.", "Sunlight (AM1.5G) offers 3.3 mA/cm² above the band gap of 2.77 eV, of which a film 500 nm thick on a mirror, with no reflection at its front, absorbs 0.2 by direct transitions. With only the radiative loss of a perfect absorber with that gap, a film's efficiency would be 0.5%. With so indirect a gap a real film also absorbs with a phonon's help, as silicon does, and could be far more efficient.", "Spin–orbit coupling, which is left out, narrows the least direct gap by 0.10 eV, and may move the onsets by as much."]}, "run_times": {"this_property": ["HSE06 single point with band energies (4 atoms, 100 k-points, bands at 2 k-points): 18 s on 16 vCPUs (Intel Xeon).", "r²SCAN+rVV10 single point with independent-particle optics (4 atoms, 196 k-points, 52 bands, k·p interpolation between the k-points): 21 s on 4 vCPUs (Intel Xeon).", "r²SCAN+rVV10 single point with independent-particle optics (4 atoms, 196 k-points, 1 k-point for the optics, 15 empty bands): 9 s on 4 vCPUs (Intel Xeon).", "Together these used 6.8 vCPU-minutes."]}}